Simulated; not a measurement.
{"formula": "Sc4ZnGeC2", "space_group": "P-6m2", "property": "magnetic ground state among collinear orders", "method": {"name": "r²SCAN", "program": "dft", "known_error": "On metals with no moment on V to Ni or in an f shell in our tests, it told rightly whether a magnet has a net moment or is an antiferromagnet in 4 of 7, gave moments to 7 of 18 that have no magnetic order, and made weak magnets' moments several times too large. Its competing phases and elements may have used any of our builds. Put on one zero, their energies agreed within 0.13 meV per atom in nine of ten, but about one magnetic run in fifty ended in another state."}, "notes": ["The moments are spins alone, and a site's is that within a sphere whose radius is about 0.4 of its atom's shortest bond.", "A label such as Sc2 counts that element's sites, in the structure's order.", "r²SCAN can give a metal moments that are too large, or that the real one lacks, and can choose the wrong order."], "caution": "Some of these results are doubtful; see the notes after them.", "values": {"magnetic_order": "ferromagnetic", "kind_of_order_is_decided_in_this_method": false, "net_moment_μB_per_formula_unit": 1.13, "magnetisation_T": 0.098, "site_moments_μB": {"Sc2": 0.1, "Zn": 0.19}, "spin_polarisation_at_fermi_level_percent": -1, "list_of_orders": [{"order": "parallel spins", "energy_meV_per_magnetic_atom": 0}, {"order": "spins opposed in none of the Zn–Zn pairs at 3.33 Å, none at 5.77 Å and all at 14.00 Å", "energy_meV_per_magnetic_atom": 0.1}, {"order": "spins opposed in 2/3 of the Zn–Zn pairs at 3.33 Å, 2/3 at 5.77 Å and none at 14.00 Å", "energy_meV_per_magnetic_atom": 3.7}, {"order": "spins opposed in 2/3 of the Zn–Zn pairs at 3.33 Å, 2/3 at 5.77 Å and all at 14.00 Å", "energy_meV_per_magnetic_atom": 3.8}]}, "structure": {"cell": {"a": 3.334, "c": 14.004}, "sites": [["Sc", "2g", 0, 0, 0.3428], ["Sc", "2h", "1/3", "2/3", 0.1673], ["Zn", "1a", 0, 0, 0], ["Ge", "1d", "1/3", "2/3", 0.5], ["C", "2i", "2/3", "1/3", 0.2526]], "relaxed_in": "r²SCAN", "starting_structure": "a calculated one from the Open Quantum Materials Database"}, "ground_state": {"method": "r²SCAN", "program": "dft", "energy_above_hull_meV_per_atom": 109}, "notes_on_the_results": {"notes": ["By their coarse meshes of k-points, the list's energies can be several meV off.", "The polarisation is averaged over about 0.1 eV, and is negative since it favours the minority spin.", "The magnetic order is undecided, since the lowest states are too close to rank with confidence. One of them has opposed spins and no net moment, and the values are for another.", "This is the lowest state found from six collinear starts. The list's distances and energies, per magnetic atom, are from rougher runs with fewer k-points, on the structure relaxed from parallel spins. With the full k-points, and relaxed only where that promised a gain, the best other state lies 0.1 meV per magnetic atom higher. The list leaves out further states, from +3.8 up. The atoms that count as magnetic here are half of the Sc and all of the Zn."]}}